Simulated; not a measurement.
{"material": "amorphous Hf₇₇Al₂₃ oxynitride with 8% N", "family": "amorphous high-κ oxides", "design": {"base": "Hf", "second": "Al", "second_percent": 23, "third": null, "third_percent": 0, "fourth": null, "fourth_percent": 0, "nitrogen": 8}, "nominal_atomic_percent": {"Al": 8.18, "Hf": 27.38, "N": 5.16, "O": 59.29}, "method": "The learned potential PET-MAD-S 1.6 cooled 6 melts of about 100 atoms (starting temperature 4000 to 4400 K) at 89 to 97 K/ps, with its pressure corrected to DFT's, to 45% of their starting temperature, and then to 300 K in a few ps. r²SCAN+rVV10 then relaxed each glass's atoms and volume at 0 K. Springs kept the hot anions from pairing. So fast a quench leaves more disorder than a real glass has, and the composition may really crystallise or unmix. VASP then calculated the cells in r²SCAN+rVV10 at one k-point, without spin. A cell counts as relaxed if no force is over 0.15 eV/Å. A learned potential proposes how the ions follow a strain or a field, and directions in which it slides are pinned. That can leave one cell's modulus a fifth too high. The moduli are Voigt's averages, an upper bound. Neighbours are counted within 1.32 times the cation's usual distance to its three nearest anions, and their means are over the cations. The mean bond length averages each kind of bond's median. The formation energy is from the elements' crystals and molecules, whose runs had their own cutoff and k-meshes, with no correction. The electrons' responses are plain r²SCAN's. The spectrum is of independent electrons on a finer mesh, with the empty bands raised by HSE06's shift. Tauc's line is fitted where α is 30,000 to 200,000 per cm, and no gap is given where it ends well below the cells' lowest transitions. The index is at 633 nm, from ε∞ in a finite field, with that spectrum's dispersion.", "check_against_measurements": {"summary": "Against measurements on dense films and bulk glasses of oxides and oxynitrides, this method's mean error, and its root-mean-square error in a change, were: density 1% low and 5% (45 cases); Young's modulus 18% low and 21% (29 cases); index 1% high and 3% (34 cases); dielectric constant κ 3% low and 37% (76 cases); Tauc gap 13% low and 23% (31 cases, and 1 with no value). Over amorphous materials of all sorts, they were 1% high and 2% for 50 bond lengths, and 1% high and 13% for 53 coordination numbers. No formation energy or thermal conductivity was compared.", "properties": {"density": {"bar": "met", "least_change_taken_as_resolved": "12%"}, "Young's modulus": {"bar": "missed, with an error in a change of 21% (23% among films), against a bar of 11% and 64% for predicting no change", "least_change_taken_as_resolved": "26%"}, "refractive index": {"bar": "missed, with an error in a change of 4.1% among films, against a bar of 3.5% and 19% for predicting no change", "least_change_taken_as_resolved": "7%"}, "dielectric constant κ": {"bar": "missed, with an error in a change of 37% (45% among films), against a bar of 15% and 90% for predicting no change", "least_change_taken_as_resolved": "57%"}, "Tauc gap": {"bar": "missed, with an error in a change of 23%, against a bar of 9% and 39% for predicting no change", "least_change_taken_as_resolved": "26%"}, "mean bond length": {"bar": "missed, with an error in a change of 2.7% among films, against a bar of 2% and 22% for predicting no change", "least_change_taken_as_resolved": "4%"}, "mean coordination number": {"bar": "missed, with an error in a change of 13% (15% among films), against a bar of 10% and 69% for predicting no change", "least_change_taken_as_resolved": "17%"}}}, "density_g_per_cm3": {"mean": 8.448, "standard_error": 0.102, "cells": 6}, "youngs_modulus_gpa": {"mean": 153.124, "standard_error": 5.355, "cells": 6}, "refractive_index": {"mean": 2.084, "standard_error": 0.012, "cells": 4}, "static_dielectric_constant": {"mean": 17.985, "standard_error": 0.491, "cells": 4}, "tauc_gap_ev": {"mean": 4.604, "standard_error": 0.163, "cells": 4}, "mean_coordination": {"mean": 5.944, "standard_error": 0.045, "cells": 6}, "mean_bond_length_angstrom": {"mean": 2.061, "standard_error": 0.005, "cells": 6}, "formation_energy_ev_per_atom": {"mean": -3.438, "standard_error": 0.007, "cells": 6}, "reuss_lower_bound_on_youngs_modulus_gpa": 134.945, "neighbours": {"Al": {"N": {"number": 0.51, "median_distance_angstrom": 1.862}, "O": {"number": 4.082, "median_distance_angstrom": 1.819}}, "Hf": {"N": {"number": 0.579, "median_distance_angstrom": 2.137}, "O": {"number": 5.768, "median_distance_angstrom": 2.11}}, "N": {"Al": {"number": 0.806, "median_distance_angstrom": 1.862}, "Hf": {"number": 3.065, "median_distance_angstrom": 2.137}}, "O": {"Al": {"number": 0.563, "median_distance_angstrom": 1.819}, "Hf": {"number": 2.665, "median_distance_angstrom": 2.11}}}, "spectrum": {"note": "Near and below the gap it includes the defect states that so fast a quench leaves.", "photon_energy_ev": [3.6, 4.1, 4.6, 5.1, 5.6, 6.1, 6.6, 7.1, 7.6], "epsilon_2": [0.0, 0.001, 0.043, 0.277, 0.657, 1.567, 2.469, 3.602, 4.488]}, "notes_on_the_results": {"remarks": ["HSE06's highest filled and lowest empty levels at Γ, which may be a defect's, lie 4.73, 4.17, 4.63, 4.48 eV apart in the cells. It puts the six levels on each side of the gap 0.98 eV further apart, on average, than r²SCAN does.", "Tauc's line is fitted to the cells' mean r²SCAN spectrum of independent electrons, raised by that much, where α is 30,000 to 200,000 cm⁻¹. α first reaches 10,000 cm⁻¹ at 4.80 eV and 100,000 cm⁻¹ at 5.75 eV.", "The cells' own indices are 2.060, 2.068, 2.098, 2.111, and those cells' mean density is 8.498 g/cm³."]}, "run_times": ["melt and quench on the learned potential PET-MAD-S 1.6 (with VASP's single points, to correct its pressure), 6 runs (96 to 101 atoms): 4,363 to 7,320 s each on 4 vCPUs (AMD EPYC, Intel Xeon).", "r²SCAN+rVV10 relaxation in VASP, 6 runs (96 to 101 atoms): 264 to 994 s each on 16 vCPUs (AMD EPYC).", "r²SCAN response to a field in VASP, 4 runs (96 to 101 atoms): 843 to 2,108 s each on 16 vCPUs (AMD EPYC, Intel Xeon).", "r²SCAN+rVV10 force constants in VASP, 4 runs (96 to 101 atoms): 469 to 887 s each on 16 vCPUs (AMD EPYC, Intel Xeon).", "r²SCAN+rVV10 elastic constants in VASP, 6 runs (96 to 101 atoms): 659 to 1,488 s each on 16 vCPUs (AMD EPYC).", "HSE06 levels in VASP, 4 runs (96 to 101 atoms): 176 to 298 s each on 16 vCPUs (AMD EPYC, Intel Xeon).", "r²SCAN optical spectrum in VASP, 4 runs (96 to 101 atoms): 366 to 760 s each on 16 vCPUs (AMD EPYC, Intel Xeon)."]}